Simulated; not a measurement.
{"material": "Pm-3m HfRu(100) on Fd-3m Bi₂Ir₂O₇(100)", "family": "joints between two conductors", "design": {"substrate": "Bi2Ir2O7", "film": "HfRu", "fit": 1}, "method": "One abrupt interface between two stoichiometric slabs in vacuum, at 0 K, with the film strained to the substrate. Indices are on the axes of each space group's standard setting. Each crystal was relaxed beforehand in r²SCAN+rVV10 in VASP. The learned potential PET-MAD ranked its faces and endings, and with D3 chose the arrangement, and but for magnetic metals and some other magnets set the film's thinning and inner displacements and each slab's far face, which DFT holds as they are. r²SCAN+rVV10 in our DFT code (PAW, 480 eV, dipole correction) relaxed up to 6 Å on each side of the interface, and the same atoms of each slab alone, for up to three pairs of endings. The values are those of the pair with the highest work of separation less the cost of its two cuts, which is the potential's less what the bare slabs gain in DFT.", "check_against_measurements": {"summary": "The works were compared with published values for 30 pairs. The 6 pairs of solid elements, whose values rest on estimated surface energies, were 0.27 J/m² off (root mean square), but the 24 of a metal on a carbide, nitride or boride, mostly measured as liquid drops and then raised by 28% (the median by which the solid metals' calculated surface energies exceed their liquids' measured surface tensions), were 1.3 J/m² too high on average, and their differences hardly beat predicting none (1.15 against 1.26 J/m²). The work functions of 41 faces, nearly all of elements, were 0.31 eV off, and 0.11 eV too low on average. Works between other compounds, and the distance, are unchecked. About a fifth of the library was added after this comparison: most of its magnets, ordered alloys and semimetals, every crystal of over 24 atoms, and those with Pr, Nd or a noble gas.", "properties": {"work of separation": {"bar": "missed, with an error in a change of 1.18 J/m², against a bar of 0.45 and 1.44 for predicting no change", "least_change_taken_as_resolved": "1.45 J/m²"}, "contact potential": {"bar": "missed, with an error in a change of 0.41 eV, against a bar of 0.30 and 0.82 for predicting no change", "least_change_taken_as_resolved": "0.45 eV"}}}, "warnings": ["Nothing tests how far the two crystals would react in time, or whether this interface could be grown. Other faces, endings or oxygen contents can give very different values."], "caution": "Some of these results are doubtful; see the notes after them.", "substrate": {"formula": "Bi2Ir2O7", "space_group": "Fd-3m", "lattice_lengths_A": [10.308, 10.308, 10.308], "face": "(100)", "cells_in_the_ending": 1, "outer_planes_before_relaxing": "BiIr, O at 0.8 Å, O₅ at 1.3 Å, O at 1.7 Å (the cut goes through a plane of Bi₂Ir₂, and leaves it partly filled, with BiIr)", "on_the_relaxed_bare_face": "each element's outermost atom lies at a depth of 0.0 Å for Bi, 0.3 Å for Ir and 0.6 Å for O", "bare_work_function_eV": 4.35}, "film": {"formula": "HfRu", "space_group": "Pm-3m", "lattice_lengths_A": [3.219, 3.219, 3.219], "face": "(100)", "cells_in_the_ending": 1, "outer_planes_before_relaxing": "Hf, Ru at 1.6 Å", "on_the_relaxed_bare_face": "each element's outermost atom lies at a depth of 0.0 Å for Hf and 1.5 Å for Ru", "note": "The lattice lengths are the unstrained crystal's, and the bare levels the strained film's.", "bare_work_function_eV": 4.32}, "fit": "5 cells of HfRu(100) on 1 of Bi₂Ir₂O₇(100), with [02-1] along [011], in 53.1 Å² and 95 atoms; the film is strained by +1.2% and +1.2% in the plane and −0.4% along its normal", "values": {"work_of_separation_J_per_m2": 6.14, "shortest_distance_across_A": 1.93, "contact_potential_eV": -0.03}, "standard_errors": {}, "definitions": {"work_of_separation_J_per_m2": "The energy to part the interface into two relaxed slabs, with the film still strained.", "shortest_distance_across_A": "The shortest distance between an atom of the substrate and one of the film.", "contact_potential_eV": "The film's work function less the substrate's, on the bare faces that join."}, "search": ["the learned potential PET-MAD, with D3's dispersion, relaxed 32 placings of 2 pairs of endings, and has a work of separation of 6.13 J/m² for this one", "Bi₂Ir₂O₇ ends, before relaxing and in one cell of its face, in BiIr, O at 0.8 Å, O₅ at 1.3 Å, O at 1.7 Å (the cut goes through a plane of Bi₂Ir₂, and leaves it partly filled, with BiIr)", "HfRu ends, before relaxing and in one cell of its face, in Hf, Ru at 1.6 Å"], "other_endings": [], "bonding": "shortest distance across 1.93 Å (Hf–O, the film's atom first); contacts within 1.17 times their covalent radii and 0.7 Å of both atoms' shortest: Hf–O 26.4 per nm² at 1.93–2.31 Å, Ru–O 3.8 per nm² at 2.15–2.42 Å, Hf–Ir 5.6 per nm² at 2.54–2.62 Å, Ru–Ir 1.9 per nm² at 2.89 Å", "structure": {"cell_A": [[7.289, 0.0, 0.0], [0.0, 7.289, 0.0], [0.0, 0.0, 38.4]], "symbols": "Bi Ir O O O O O O O Bi Bi Ir Ir O O O O O O O Bi Bi Ir Ir O O O O O O O Bi Bi Ir Ir O O O O O O O Bi Bi Ir Ir O O O O O O O Bi Ir Ru Hf Ru Hf Ru Hf Ru Hf Ru Hf Ru Hf Ru Hf Ru Hf Ru Hf Ru Hf Ru Hf Ru Hf Ru Hf Ru Hf Ru Hf Ru Hf Ru Hf Ru Hf Ru Hf Ru Hf", "substrate_atoms": 55, "positions_from_the_learned_potential_A": [[3.64, 1.39, 6.74], [7.28, 5.73, 7.02], [7.29, 3.89, 7.39], [3.64, 3.38, 7.34], [1.64, 5.98, 7.79], [5.62, 1.52, 7.83], [1.66, 1.52, 7.83], [5.64, 5.99, 7.78], [3.64, 0.13, 8.48], [1.86, 3.55, 8.82], [5.42, 3.54, 8.82], [5.45, 0.05, 9.19], [1.84, 0.05, 9.19], [7.29, 7.28, 9.96], [0.0, 3.6, 10.2], [2.13, 1.54, 10.43], [5.17, 5.85, 10.47], [2.12, 5.85, 10.47], [5.16, 1.54, 10.43], [3.64, 3.66, 10.89], [0.0, 5.45, 11.59], [7.29, 1.89, 11.67], [3.65, 1.86, 11.7], [3.65, 5.46, 11.7], [3.64, -0.0, 12.52], [-0.0, 7.29, 12.97], [5.15, 2.14, 12.97], [2.14, 5.15, 12.97], [5.15, 5.15, 12.97], [2.14, 2.14, 12.97], [-0.0, 3.64, 13.43], [5.59, 0.14, 14.48], [1.91, 7.25, 14.15], [1.83, 3.64, 14.25], [5.44, 3.68, 14.22], [3.63, 3.75, 15.05], [3.69, 7.25, 15.95], [5.7, 5.16, 15.57], [1.79, 2.09, 15.58], [5.71, 2.23, 15.55], [1.56, 5.22, 15.41], [0.35, 0.02, 16.28], [3.44, 1.75, 17.15], [3.58, 5.25, 16.73], [0.96, 5.72, 17.31], [0.66, 1.7, 17.18], [1.38, 3.81, 18.3], [3.68, 2.95, 19.61], [1.01, 6.4, 19.21], [6.12, 1.28, 18.25], [6.76, 2.79, 20.23], [5.59, 5.18, 19.4], [3.74, 0.33, 19.14], [6.33, 3.83, 17.33], [0.31, 0.94, 19.68], [0.48, 0.63, 31.66], [1.21, 2.82, 30.39], [0.48, 0.63, 28.67], [1.21, 2.82, 27.14], [0.48, 0.64, 25.51], [1.22, 2.8, 23.82], [0.5, 0.6, 22.4], [1.61, 3.1, 20.2], [1.93, 5.0, 31.66], [2.66, 7.19, 30.39], [1.94, 5.0, 28.67], [2.66, 7.19, 27.14], [1.94, 4.99, 25.49], [2.64, 7.19, 23.9], [1.96, 4.96, 22.26], [2.54, 7.09, 20.63], [4.85, 6.46, 31.66], [5.58, 1.36, 30.39], [4.85, 6.46, 28.67], [5.58, 1.36, 27.14], [4.86, 6.46, 25.52], [5.6, 1.35, 23.83], [4.83, 6.51, 22.38], [5.11, 1.38, 20.25], [6.31, 3.54, 31.66], [7.04, 5.73, 30.39], [6.31, 3.55, 28.67], [7.04, 5.74, 27.14], [6.31, 3.54, 25.47], [7.05, 5.74, 23.91], [6.33, 3.53, 22.31], [6.98, 5.83, 20.71], [3.39, 2.08, 31.66], [4.12, 4.27, 30.39], [3.39, 2.09, 28.67], [4.12, 4.28, 27.14], [3.39, 2.09, 25.49], [4.13, 4.27, 23.92], [3.38, 2.04, 22.36], [4.33, 4.48, 20.75]], "relaxed_positions_A": [[3.64, 1.39, 6.74], [7.28, 5.73, 7.02], [7.29, 3.89, 7.39], [3.64, 3.38, 7.34], [1.64, 5.98, 7.79], [5.62, 1.52, 7.83], [1.66, 1.52, 7.83], [5.64, 5.99, 7.78], [3.64, 0.13, 8.48], [1.86, 3.55, 8.82], [5.42, 3.54, 8.82], [5.45, 0.05, 9.19], [1.84, 0.05, 9.19], [7.29, 7.28, 9.96], [0.0, 3.6, 10.2], [2.13, 1.54, 10.43], [5.17, 5.85, 10.47], [2.12, 5.85, 10.47], [5.16, 1.54, 10.43], [3.64, 3.66, 10.89], [0.0, 5.45, 11.59], [7.29, 1.89, 11.67], [3.65, 1.86, 11.7], [3.65, 5.46, 11.7], [3.64, 0.0, 12.52], [0.0, 7.29, 12.97], [5.15, 2.14, 12.97], [2.14, 5.15, 12.97], [5.15, 5.15, 12.97], [2.14, 2.14, 12.97], [0.0, 3.64, 13.43], [5.45, 0.12, 14.35], [1.83, 7.25, 14.33], [1.85, 3.64, 14.22], [5.5, 3.64, 14.2], [3.68, 3.67, 15.02], [3.59, 7.41, 16.03], [5.8, 5.15, 15.48], [1.57, 2.1, 15.46], [6.01, 2.05, 15.36], [1.74, 5.19, 15.6], [0.29, -0.13, 16.18], [2.9, 1.83, 17.31], [3.75, 5.25, 16.65], [1.19, 5.96, 17.48], [0.14, 1.83, 16.86], [2.3, 4.78, 19.01], [3.56, 3.02, 20.23], [0.92, 6.91, 19.23], [5.83, 1.41, 18.18], [6.66, 3.35, 19.98], [5.49, 5.74, 19.37], [3.61, 0.5, 19.22], [6.59, 4.22, 17.42], [0.3, 1.5, 19.48], [0.35, 1.13, 31.57], [1.08, 3.32, 30.3], [0.35, 1.13, 28.58], [1.08, 3.32, 27.05], [0.35, 1.15, 25.45], [1.08, 3.33, 23.81], [0.29, 1.15, 22.34], [1.4, 3.56, 20.48], [1.8, 5.5, 31.57], [2.53, 7.69, 30.3], [1.81, 5.51, 28.58], [2.53, 7.7, 27.05], [1.8, 5.51, 25.44], [2.51, 7.73, 23.88], [1.8, 5.55, 22.31], [2.33, 7.68, 20.71], [4.72, 6.96, 31.57], [5.45, 1.86, 30.3], [4.72, 6.96, 28.58], [5.45, 1.87, 27.05], [4.72, 6.97, 25.44], [5.45, 1.87, 23.79], [4.68, 7.01, 22.3], [5.11, 1.64, 20.09], [6.18, 4.05, 31.57], [6.91, 6.23, 30.3], [6.18, 4.05, 28.58], [6.91, 6.24, 27.05], [6.17, 4.05, 25.42], [6.9, 6.24, 23.87], [6.23, 4.0, 22.26], [6.83, 6.3, 20.71], [3.26, 2.59, 31.57], [3.99, 4.78, 30.3], [3.26, 2.59, 28.58], [3.99, 4.78, 27.05], [3.26, 2.6, 25.43], [4.02, 4.79, 23.79], [3.3, 2.63, 22.33], [3.97, 5.05, 20.33]], "largest_force_eV_per_A": 0.045}, "notes_on_the_results": {"warnings": ["The joined cell has rearranged, moving an atom of O in Bi₂Ir₂O₇ by 3.4 Å, and another search could end elsewhere.", "The crystals have begun to react or mix, and the values include that. These atoms have lost at least half of their shortest bonds to their own crystal, and are bonded to the other: 1 Bi of Bi₂Ir₂O₇ (from O to Hf), 4 O of Bi₂Ir₂O₇ (from Ir to Hf) and 1 O of Bi₂Ir₂O₇ (from Bi to Hf)."]}, "run_times": ["structure search with the learned potential PET-MAD and D3 (95 atoms): 315 s on 16 vCPUs (Intel Xeon).", "r²SCAN+rVV10 relaxation of a slab in our DFT code, 3 runs (40 to 95 atoms): 45 to 1,084 s each on 16 vCPUs (Intel Xeon).", "r²SCAN+rVV10 single point of a slab in our DFT code, 3 runs (40 to 95 atoms): 68 to 776 s each on 16 vCPUs (AMD EPYC, Intel Xeon)."]}